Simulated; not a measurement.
{"pair": "Al–Ni", "atomic_numbers": [13, 28], "series": ["Short-range repulsion between Al and another atom", "Short-range repulsion between Ni and another atom"], "about": "The energy of two neutral atoms as they're pushed together, over that of the separate atoms in the same method. It sets how an ion scatters and slows in plasma etching, sputtering and implantation. Each value is that of the lowest electronic state found with the nuclei at rest. A real collision can be too fast to stay in that state, and can eject electrons, and in a solid the neighbours change the last few eV.", "method": "All-electron calculations in PySCF, spin-unrestricted, with scalar relativity (spin-free X2C), Gaussian nuclei, density fitting and no spin–orbit coupling. The basis is Dyall's uncontracted all-electron triple-zeta one, to which we added even-tempered diffuse functions, and d and f functions in its gaps. It has no counterpoise correction. Of the functionals, r²SCAN is the main one, and only ωB97M-V has a term for dispersion.", "search": "At each distance r²SCAN searched the spins and the numbers of filled σ, π, δ and φ orbitals, in the like double-zeta basis, with real orbitals and the symmetry C2v. It moved one electron at a time, tried the neighbouring distances' configurations and orbitals, and tried opposite spins on the two atoms. The other methods ranked up to twelve of its configurations within 2 eV of its lowest, in that basis. Its own lowest few and each of theirs were then run in the triple-zeta basis, where each method gives its lowest. They all start from r²SCAN's orbitals, so they can miss a state that it puts higher or lacks, as where Hartree–Fock would part the two spins further, or slide into another of the same symmetry. No solution's stability was tested, so one may be a saddle point, and too high. For each free atom, up to eight within 2 eV were run in every method. A d-block atom was also run from every high-spin filling of its s and d orbitals, and of their hybrids. Under about 100 eV, Hartree–Fock then made a like search of its own for the pair, and gives the lower of its two results. MP2 and CCSD(T) weren't run on that search's states.", "correlated_methods": "CCSD(T) is unrestricted MP2 in the triple-zeta basis, plus the difference between CCSD(T) and MP2 in the double-zeta one, without its highest empty orbitals. For the pair it's the lowest over the configurations that are lowest in r²SCAN, ωB97M-V or MP2. A run with an amplitude over 0.6 has broken down, and isn't counted, for the pair or for an atom. CCSD(T) also needs the same Hartree–Fock determinant in both bases. So under 100 eV it isn't given where a jump in the difference between their MP2 correlation energies suggests otherwise, as at about 0.2% of points. MP2 and CCSD(T) correlate the outer 29 of the 41 electrons, and are given only at distances where a gap still lies between those and the rest. In MP2 tests of four heavy pairs that freeze shallow shells, that raised the repulsion by up to 4% at 20 to 110 eV, and by up to 16% at a few eV.", "formulas": "ZBL, Kr–C and Molière aren't calculations of this pair. They're the general screened Coulomb formulas that simulators of sputtering and implantation use, with the last two on Firsov's screening length, as in SDTrimSP's manual (Mutzke et al., report IPP 2019-02).", "numerical_checks": "A sample of 89 pairs was searched again, about twice as widely. Atoms with open d shells are the hardest to search, and there is one such atom in 39 of those pairs, and two in 14. Of the sample's 1845 distances, the second search was over 0.05 eV lower at 5 (at worst by 0.08 eV, for Mg–La at 2.2 Å, or 4% of its energy of 2.11 eV), and the first at 4 (at worst by 0.12 eV, for Br–Zr at 2 Å, or 7.1% of its energy of -1.67 eV). At 24 test geometries of 12 pairs, a much finer grid, exact integrals on the same density, and dropping fewer nearly dependent functions each moved r²SCAN's repulsion by at most 0.004 eV, and at most 0.7%.", "lab_check": "This sort of pair hasn't been checked against measurements, which we have only for pairs of noble gases. Pairs of noble gases missed our check against 26 curves of 14 pairs, which were fitted to the scattering of fast beams between 1954 and 1974, and mostly come from one review (Leonas, Sov. Phys. Usp. 15, 266 (1973)). At the middles of those curves, from 0.4 to 78 eV, r²SCAN's closest approach is off by a mean 5.4% (the mark was 5%, the signed mean is +3.7% and the worst 13%), CCSD(T)'s by 5.4% and the ZBL formula's by 9.7%. In its changes between pairs, of a mean 0.61 Å, r²SCAN is off by 21% (the mark was a third), with the right sign in 219 of the 222 over 0.1 Å.", "doubts": ["Some of these results are doubtful; see the notes after them."], "free_atoms_in_r²SCAN": {"Al": {"spin": 1, "highest_filled_level_eV": -3.33}, "Ni": {"spin": 2, "highest_filled_level_eV": -5.01}}, "energies_eV": [{"distance_Å": 0.2, "r²SCAN": 6965.2, "LDA": 6952.4, "PBE0": 6962.5, "ωB97M-V": 6966.3, "Hartree–Fock": 6967.1, "MP2": 6966.3, "CCSD(T)": 6965.2, "ZBL": 6987.1, "Kr–C": 7132.5, "Molière": 6890.6}, {"distance_Å": 0.25, "r²SCAN": 4441.3, "LDA": 4429.7, "PBE0": 4439.3, "ωB97M-V": 4442.3, "Hartree–Fock": 4446.5, "MP2": 4444.1, "CCSD(T)": 4443.3, "ZBL": 4362.7, "Kr–C": 4513.6, "Molière": 4427.9}, {"distance_Å": 0.3, "r²SCAN": 2901.5, "LDA": 2892.5, "PBE0": 2899.7, "ωB97M-V": 2902.4, "Hartree–Fock": 2903.9, "MP2": 2902.9, "CCSD(T)": 2902.0, "ZBL": 2879.4, "Kr–C": 3020.9, "Molière": 3035.0}, {"distance_Å": 0.35, "r²SCAN": 1956.7, "LDA": 1949.2, "PBE0": 1955.3, "ωB97M-V": 1957.5, "Hartree–Fock": 1959.0, "MP2": 1957.6, "CCSD(T)": 1956.9, "ZBL": 1979.9, "Kr–C": 2103.2, "Molière": 2177.7}, {"distance_Å": 0.4, "r²SCAN": 1365.5, "LDA": 1358.6, "PBE0": 1364.8, "ωB97M-V": 1366.5, "Hartree–Fock": 1370.4, "MP2": 1366.9, "CCSD(T)": 1366.6, "ZBL": 1405.7, "Kr–C": 1508.4, "Molière": 1615.6}, {"distance_Å": 0.45, "r²SCAN": 979.0, "LDA": 972.5, "PBE0": 978.4, "ωB97M-V": 979.9, "Hartree–Fock": 984.6, "MP2": 980.3, "CCSD(T)": 980.3, "ZBL": 1024.1, "Kr–C": 1107.4, "Molière": 1228.4}, {"distance_Å": 0.5, "r²SCAN": 718.4, "LDA": 712.8, "PBE0": 717.9, "ωB97M-V": 719.5, "Hartree–Fock": 723.3, "MP2": 719.6, "CCSD(T)": 719.8, "ZBL": 762.2, "Kr–C": 828.9, "Molière": 951.5}, {"distance_Å": 0.6, "r²SCAN": 412.7, "LDA": 408.4, "PBE0": 412.2, "ωB97M-V": 413.6, "Hartree–Fock": 416.4, "MP2": 413.6, "CCSD(T)": 413.6, "ZBL": 444.2, "Kr–C": 486.5, "Molière": 593.9}, {"distance_Å": 0.7, "r²SCAN": 248.2, "LDA": 244.9, "PBE0": 248.1, "ωB97M-V": 249.2, "Hartree–Fock": 252.2, "MP2": 249.1, "CCSD(T)": 249.2, "ZBL": 272.5, "Kr–C": 300.0, "Molière": 384.3}, {"distance_Å": 0.8, "r²SCAN": 147.1, "LDA": 144.4, "PBE0": 147.2, "ωB97M-V": 148.1, "Hartree–Fock": 151.1, "MP2": 147.4, "CCSD(T)": 147.9, "ZBL": 173.8, "Kr–C": 192.1, "Molière": 254.8}, {"distance_Å": 0.9, "r²SCAN": 86.64, "LDA": 84.05, "PBE0": 86.97, "ωB97M-V": 87.54, "Hartree–Fock": 90.99, "MP2": 86.46, "CCSD(T)": 87.27, "ZBL": 114.1, "Kr–C": 126.7, "Molière": 171.8}, {"distance_Å": 1.0, "r²SCAN": 51.37, "LDA": 49.11, "PBE0": 51.8, "ωB97M-V": 52.2, "Hartree–Fock": 56.44, "MP2": 50.36, "CCSD(T)": 51.73, "ZBL": 76.77, "Kr–C": 85.58, "Molière": 117.4}, {"distance_Å": 1.1, "r²SCAN": 30.83, "LDA": 28.77, "PBE0": 31.37, "ωB97M-V": 31.64, "Hartree–Fock": 36.4, "MP2": 29.54, "CCSD(T)": 31.14, "ZBL": 52.67, "Kr–C": 58.87, "Molière": 81.05}, {"distance_Å": 1.2, "r²SCAN": 18.53, "LDA": 16.67, "PBE0": 19.12, "ωB97M-V": 19.33, "Hartree–Fock": 24.34, "MP2": 17.14, "CCSD(T)": 18.89, "ZBL": 36.76, "Kr–C": 41.1, "Molière": 56.43}, {"distance_Å": 1.3, "r²SCAN": 10.94, "LDA": 9.212, "PBE0": 11.54, "ωB97M-V": 11.71, "Hartree–Fock": 16.76, "MP2": 9.368, "CCSD(T)": 11.31, "ZBL": 26.05, "Kr–C": 29.03, "Molière": 39.57}, {"distance_Å": 1.4, "r²SCAN": 6.077, "LDA": 4.444, "PBE0": 6.696, "ωB97M-V": 6.84, "Hartree–Fock": 11.59, "MP2": 4.692, "CCSD(T)": 6.548, "ZBL": 18.72, "Kr–C": 20.7, "Molière": 27.91}, {"distance_Å": 1.5, "r²SCAN": 2.905, "LDA": 1.332, "PBE0": 3.539, "ωB97M-V": 3.666, "Hartree–Fock": 8.181, "CCSD(T)": 3.253, "ZBL": 13.62, "Kr–C": 14.87, "Molière": 19.79}, {"distance_Å": 1.6, "r²SCAN": 0.829, "LDA": -0.703, "PBE0": 1.477, "ωB97M-V": 1.593, "Hartree–Fock": 5.879, "CCSD(T)": 1.162, "ZBL": 10.03, "Kr–C": 10.75, "Molière": 14.09}, {"distance_Å": 1.8, "r²SCAN": -1.33, "LDA": -2.803, "PBE0": -0.658, "ωB97M-V": -0.557, "Hartree–Fock": 3.244, "MP2": -4.058, "CCSD(T)": -1.031, "ZBL": 5.618, "Kr–C": 5.707, "Molière": 7.227}, {"distance_Å": 2.0, "r²SCAN": -2.02, "LDA": -3.453, "PBE0": -1.69, "ωB97M-V": -1.672, "Hartree–Fock": 1.942, "MP2": -4.859, "CCSD(T)": -1.839, "ZBL": 3.267, "Kr–C": 3.076, "Molière": 3.753}], "closest_approach": {"about": "The turning point of a head-on collision with that energy in the centre-of-mass frame, by interpolating each method's energies.", "values": [{"energy_eV": 1, "distance_Å": {"r²SCAN": 1.59, "LDA": 1.514, "PBE0": 1.632, "ωB97M-V": 1.641, "MP2": 1.495, "CCSD(T)": 1.61, "ZBL": 2.481, "Kr–C": 2.373, "Molière": 2.413}, "formulas'_errors_in_%_of_r²SCAN's_distance": {"ZBL": 56.1, "Kr–C": 49.3, "Molière": 51.8}, "of_the_methods_but_Hartree–Fock": {"spread_in_%_of_r²SCAN's_distance": 9.2, "against_ZBL": "all stop the atoms closer together"}}, {"energy_eV": 3, "distance_Å": {"r²SCAN": 1.496, "LDA": 1.441, "PBE0": 1.522, "ωB97M-V": 1.528, "Hartree–Fock": 1.829, "MP2": 1.44, "CCSD(T)": 1.51, "ZBL": 2.033, "Kr–C": 2.008, "Molière": 2.069}, "formulas'_errors_in_%_of_r²SCAN's_distance": {"ZBL": 35.8, "Kr–C": 34.2, "Molière": 38.3}, "of_the_methods_but_Hartree–Fock": {"spread_in_%_of_r²SCAN's_distance": 5.9, "against_ZBL": "all stop the atoms closer together"}}, {"energy_eV": 10, "distance_Å": {"r²SCAN": 1.316, "LDA": 1.287, "PBE0": 1.327, "ωB97M-V": 1.33, "Hartree–Fock": 1.442, "MP2": 1.29, "CCSD(T)": 1.323, "ZBL": 1.601, "Kr–C": 1.623, "Molière": 1.702}, "formulas'_errors_in_%_of_r²SCAN's_distance": {"ZBL": 21.6, "Kr–C": 23.3, "Molière": 29.3}, "of_the_methods_but_Hartree–Fock": {"spread_in_%_of_r²SCAN's_distance": 3.3, "against_ZBL": "all stop the atoms closer together"}}, {"energy_eV": 30, "distance_Å": {"r²SCAN": 1.105, "LDA": 1.092, "PBE0": 1.109, "ωB97M-V": 1.111, "Hartree–Fock": 1.147, "MP2": 1.097, "CCSD(T)": 1.107, "ZBL": 1.258, "Kr–C": 1.29, "Molière": 1.379}, "formulas'_errors_in_%_of_r²SCAN's_distance": {"ZBL": 13.9, "Kr–C": 16.7, "Molière": 24.8}, "of_the_methods_but_Hartree–Fock": {"spread_in_%_of_r²SCAN's_distance": 1.7, "against_ZBL": "all stop the atoms closer together"}}, {"energy_eV": 100, "distance_Å": {"r²SCAN": 0.873, "LDA": 0.868, "PBE0": 0.873, "ωB97M-V": 0.875, "Hartree–Fock": 0.881, "MP2": 0.873, "CCSD(T)": 0.874, "ZBL": 0.933, "Kr–C": 0.96, "Molière": 1.043}, "formulas'_errors_in_%_of_r²SCAN's_distance": {"ZBL": 6.9, "Kr–C": 10.0, "Molière": 19.5}, "of_the_methods_but_Hartree–Fock": {"spread_in_%_of_r²SCAN's_distance": 0.8, "against_ZBL": "all stop the atoms closer together"}}, {"energy_eV": 300, "distance_Å": {"r²SCAN": 0.663, "LDA": 0.66, "PBE0": 0.662, "ωB97M-V": 0.663, "Hartree–Fock": 0.665, "MP2": 0.663, "CCSD(T)": 0.663, "ZBL": 0.68, "Kr–C": 0.7, "Molière": 0.76}, "formulas'_errors_in_%_of_r²SCAN's_distance": {"ZBL": 2.6, "Kr–C": 5.7, "Molière": 14.7}, "of_the_methods_but_Hartree–Fock": {"spread_in_%_of_r²SCAN's_distance": 0.5, "against_ZBL": "all stop the atoms closer together"}}, {"energy_eV": 1000, "distance_Å": {"r²SCAN": 0.4467, "LDA": 0.4457, "PBE0": 0.4466, "ωB97M-V": 0.4468, "Hartree–Fock": 0.4476, "MP2": 0.4469, "CCSD(T)": 0.4469, "ZBL": 0.4539, "Kr–C": 0.4673, "Molière": 0.49}, "formulas'_errors_in_%_of_r²SCAN's_distance": {"ZBL": 1.6, "Kr–C": 4.6, "Molière": 9.7}, "of_the_methods_but_Hartree–Fock": {"spread_in_%_of_r²SCAN's_distance": 0.3, "against_ZBL": "all stop the atoms closer together"}}, {"energy_eV": 3000, "distance_Å": {"r²SCAN": 0.2959, "LDA": 0.2956, "PBE0": 0.2958, "ωB97M-V": 0.296, "Hartree–Fock": 0.296, "MP2": 0.296, "CCSD(T)": 0.2959, "ZBL": 0.2948, "Kr–C": 0.3009, "Molière": 0.3016}, "formulas'_errors_in_%_of_r²SCAN's_distance": {"ZBL": -0.4, "Kr–C": 1.7, "Molière": 1.9}, "of_the_methods_but_Hartree–Fock": {"spread_in_%_of_r²SCAN's_distance": 0.1, "against_ZBL": "all stop the atoms farther apart"}}]}, "momentum_transfer_cross_section": {"about": "The classical scattering integral of 1 − cos θ over the impact area, at that energy in the centre-of-mass frame, by our own quadrature. A calculated curve counts only where it's positive, so the pair's attraction is left out. The nuclear stopping is the energy that the moving atom loses to one at rest, integrated over the impact area, and so is that area times half its loss in a head-on collision. It's for the elements' mean masses, and leaves out electronic stopping.", "values": [{"energy_eV": 100, "area_Å²": {"r²SCAN": 2.79, "LDA": 2.76, "PBE0": 2.8, "ωB97M-V": 2.8, "MP2": 2.79, "CCSD(T)": 2.8, "ZBL": 3.3, "Kr–C": 3.5, "Molière": 4.1}, "formulas'_errors_in_%_of_r²SCAN's_area": {"ZBL": 18.3, "Kr–C": 25.4, "Molière": 46.7}, "nuclear_stopping": {"Al on Ni": {"energy_in_the_laboratory_eV": 146, "eV_Å²": {"r²SCAN": 176.0, "ZBL": 208.0}}, "Ni on Al": {"energy_in_the_laboratory_eV": 318, "eV_Å²": {"r²SCAN": 383.0, "ZBL": 453.0}}}}, {"energy_eV": 300, "area_Å²": {"r²SCAN": 1.7, "LDA": 1.69, "PBE0": 1.7, "ωB97M-V": 1.7, "MP2": 1.7, "CCSD(T)": 1.7, "ZBL": 1.82, "Kr–C": 1.93, "Molière": 2.29}, "formulas'_errors_in_%_of_r²SCAN's_area": {"ZBL": 7.4, "Kr–C": 14.0, "Molière": 35.2}, "nuclear_stopping": {"Al on Ni": {"energy_in_the_laboratory_eV": 438, "eV_Å²": {"r²SCAN": 321.0, "ZBL": 344.0}}, "Ni on Al": {"energy_in_the_laboratory_eV": 953, "eV_Å²": {"r²SCAN": 697.0, "ZBL": 749.0}}}}, {"energy_eV": 1000, "area_Å²": {"r²SCAN": 0.824, "LDA": 0.82, "PBE0": 0.824, "ωB97M-V": 0.825, "MP2": 0.826, "CCSD(T)": 0.825, "ZBL": 0.854, "Kr–C": 0.907, "Molière": 1.04}, "formulas'_errors_in_%_of_r²SCAN's_area": {"ZBL": 3.6, "Kr–C": 10.0, "Molière": 25.7}, "nuclear_stopping": {"Al on Ni": {"energy_in_the_laboratory_eV": 1460, "eV_Å²": {"r²SCAN": 519.0, "ZBL": 538.0}}, "Ni on Al": {"energy_in_the_laboratory_eV": 3175, "eV_Å²": {"r²SCAN": 1130.0, "ZBL": 1170.0}}}}, {"energy_eV": 3000, "area_Å²": {"r²SCAN": 0.379, "LDA": 0.378, "PBE0": 0.379, "ωB97M-V": 0.379, "MP2": 0.38, "CCSD(T)": 0.379, "ZBL": 0.383, "Kr–C": 0.403, "Molière": 0.425}, "formulas'_errors_in_%_of_r²SCAN's_area": {"ZBL": 1.0, "Kr–C": 6.3, "Molière": 12.0}, "nuclear_stopping": {"Al on Ni": {"energy_in_the_laboratory_eV": 4379, "eV_Å²": {"r²SCAN": 717.0, "ZBL": 724.0}}, "Ni on Al": {"energy_in_the_laboratory_eV": 9526, "eV_Å²": {"r²SCAN": 1560.0, "ZBL": 1570.0}}}}]}, "electronic_states": {"about": "In r²SCAN. The screening is the energy as a share of the bare nuclei's repulsion. The spin is the excess of electrons with one spin over those with the other, or 2S. Where S² is well over S(S + 1), the determinant mixes several spin states, and its spin needn't be the true ground state's. Other methods' spins are given where their lowest configuration's differs. A dipole is positive if the second atom's end is. The next configuration's energy is over the lowest's, and is given only where one that was run lies within 1 eV. It has to differ in its numbers of σ, π, δ or φ electrons, or of doubly filled orbitals.", "values": [{"distance_Å": 0.2, "screening": 0.266, "electrons": "18 σ, 19 π, 4 δ", "spin": 1, "S²": 0.76, "highest_filled_level_eV": -3.55, "dipole_D": -5.2, "starts_tried": 10}, {"distance_Å": 0.25, "screening": 0.212, "electrons": "20 σ, 17 π, 4 δ", "spin": 1, "S²": 0.76, "highest_filled_level_eV": -2.65, "dipole_D": -2.73, "starts_tried": 8}, {"distance_Å": 0.3, "screening": 0.166, "electrons": "20 σ, 17 π, 4 δ", "spin": 1, "S²": 0.76, "highest_filled_level_eV": -2.39, "dipole_D": -2.57, "starts_tried": 9}, {"distance_Å": 0.35, "screening": 0.131, "electrons": "20 σ, 17 π, 4 δ", "spin": 1, "S²": 0.76, "highest_filled_level_eV": -2.28, "dipole_D": -2.25, "starts_tried": 7}, {"distance_Å": 0.4, "screening": 0.104, "electrons": "20 σ, 17 π, 4 δ", "spin": 1, "S²": 0.75, "highest_filled_level_eV": -2.53, "dipole_D": -0.48, "starts_tried": 6}, {"distance_Å": 0.45, "screening": 0.084, "electrons": "20 σ, 17 π, 4 δ", "spin": 1, "S²": 0.75, "highest_filled_level_eV": -4.23, "dipole_D": 0.26, "starts_tried": 10}, {"distance_Å": 0.5, "screening": 0.0685, "electrons": "19 σ, 18 π, 4 δ", "spin": 3, "S²": 3.75, "highest_filled_level_eV": -4.76, "dipole_D": 1.22, "starts_tried": 11}, {"distance_Å": 0.6, "screening": 0.0472, "electrons": "19 σ, 18 π, 4 δ", "spin": 3, "S²": 3.75, "highest_filled_level_eV": -5.16, "dipole_D": 1.58, "next_configuration_eV": 0.96, "starts_tried": 12}, {"distance_Å": 0.7, "screening": 0.0331, "electrons": "19 σ, 18 π, 4 δ", "spin": 3, "S²": 3.75, "highest_filled_level_eV": -5.02, "dipole_D": 3.16, "starts_tried": 12}, {"distance_Å": 0.8, "screening": 0.0224, "electrons": "19 σ, 18 π, 4 δ", "spin": 3, "S²": 3.75, "highest_filled_level_eV": -4.64, "dipole_D": 3.62, "next_configuration_eV": 0.94, "starts_tried": 13}, {"distance_Å": 0.9, "screening": 0.0149, "electrons": "20 σ, 17 π, 4 δ", "spin": 1, "S²": 1.13, "highest_filled_level_eV": -4.25, "dipole_D": 1.66, "spin_in_other_methods": {"Hartree–Fock": 3}, "next_configuration_eV": 0.12, "starts_tried": 12}, {"distance_Å": 1.0, "screening": 0.0098, "electrons": "20 σ, 17 π, 4 δ", "spin": 1, "S²": 0.77, "highest_filled_level_eV": -3.7, "dipole_D": 2.24, "spin_in_other_methods": {"Hartree–Fock": 3}, "next_configuration_eV": 0.09, "starts_tried": 12}, {"distance_Å": 1.1, "screening": 0.00647, "electrons": "21 σ, 16 π, 4 δ", "spin": 1, "S²": 0.76, "highest_filled_level_eV": -3.73, "dipole_D": -0.79, "next_configuration_eV": 0.23, "starts_tried": 14}, {"distance_Å": 1.2, "screening": 0.00424, "electrons": "21 σ, 16 π, 4 δ", "spin": 1, "S²": 0.77, "highest_filled_level_eV": -3.81, "dipole_D": -0.84, "next_configuration_eV": 0.55, "starts_tried": 14}, {"distance_Å": 1.3, "screening": 0.00271, "electrons": "21 σ, 16 π, 4 δ", "spin": 1, "S²": 0.77, "highest_filled_level_eV": -3.93, "dipole_D": -0.71, "spin_in_other_methods": {"Hartree–Fock": 3}, "next_configuration_eV": 0.84, "starts_tried": 14}, {"distance_Å": 1.4, "screening": 0.00162, "electrons": "21 σ, 16 π, 4 δ", "spin": 1, "S²": 0.77, "highest_filled_level_eV": -4.06, "dipole_D": -0.52, "spin_in_other_methods": {"Hartree–Fock": 3}, "starts_tried": 14}, {"distance_Å": 1.5, "screening": 0.000831, "electrons": "21 σ, 16 π, 4 δ", "spin": 1, "S²": 0.77, "highest_filled_level_eV": -4.17, "dipole_D": -0.32, "spin_in_other_methods": {"Hartree–Fock": 3}, "starts_tried": 14}, {"distance_Å": 1.6, "screening": 0.000253, "electrons": "21 σ, 16 π, 4 δ", "spin": 1, "S²": 0.76, "highest_filled_level_eV": -4.26, "dipole_D": -0.13, "spin_in_other_methods": {"Hartree–Fock": 3}, "starts_tried": 14}, {"distance_Å": 1.8, "screening": -0.000457, "electrons": "21 σ, 16 π, 4 δ", "spin": 1, "S²": 0.76, "highest_filled_level_eV": -3.93, "dipole_D": 0.24, "spin_in_other_methods": {"Hartree–Fock": 3}, "next_configuration_eV": 0.68, "starts_tried": 14}, {"distance_Å": 2.0, "screening": -0.000771, "electrons": "21 σ, 16 π, 4 δ", "spin": 1, "S²": 0.77, "highest_filled_level_eV": -3.66, "dipole_D": 0.51, "next_configuration_eV": 0.07, "starts_tried": 17}]}, "convergence_with_the_basis": [{"distance_Å": 0.3, "r²SCAN_eV": {"double_zeta": 2943.7, "triple_zeta": 2901.5, "quadruple_zeta": 2899.2}, "triple_over_quadruple_in_%": 0.1}, {"distance_Å": 0.7, "r²SCAN_eV": {"double_zeta": 251.0, "triple_zeta": 248.2, "quadruple_zeta": 248.0}, "triple_over_quadruple_in_%": 0.1}, {"distance_Å": 1.1, "r²SCAN_eV": {"double_zeta": 31.23, "triple_zeta": 30.83, "quadruple_zeta": 30.81}, "triple_over_quadruple_in_%": 0.1}, {"distance_Å": 1.5, "r²SCAN_eV": {"double_zeta": 3.037, "triple_zeta": 2.905, "quadruple_zeta": 2.902}, "triple_over_quadruple_in_%": 0.1}], "against_VASP": {"about": "How close VASP's PAW files can come. These are other runs than those above: r²SCAN without spin and with Fermi smearing of 0.3 eV, for the pair and its atoms, so that both codes treat spin and occupations alike. The values are free energies. VASP had its PBE-made files, a cubic box of 11 Å and the stated cutoff. Its error is against PySCF with all electrons, and includes those of its frozen cores, its overlapping spheres, its cutoff and its box, and that of PySCF's basis. The box's reached 3.5% in tests with Cs, at 3 eV. VASP's error is given as a percentage only where the all-electron repulsion is over 3 eV. A null is a run that didn't converge or finish, as VASP's may not where its spheres overlap far.", "values": [{"distance_Å": 0.8, "all_electrons_eV": 147.7, "VASP_eV": {"Al and Ni at 400 eV": 24.33, "Al and Ni_pv at 400 eV": 26.38, "Al_sv_GW and Ni_sv_GW at 900 eV": null}, "error_in_%": {"Al and Ni at 400 eV": -83.5, "Al and Ni_pv at 400 eV": -82.1}}, {"distance_Å": 0.9, "all_electrons_eV": 86.37, "VASP_eV": {"Al and Ni at 400 eV": 18.88, "Al and Ni_pv at 400 eV": 22.31, "Al_sv_GW and Ni_sv_GW at 900 eV": null}, "error_in_%": {"Al and Ni at 400 eV": -78.1, "Al and Ni_pv at 400 eV": -74.2}}, {"distance_Å": 1.0, "all_electrons_eV": 50.98, "VASP_eV": {"Al and Ni at 400 eV": 16.42, "Al and Ni_pv at 400 eV": 20.93, "Al_sv_GW and Ni_sv_GW at 900 eV": 14.2}, "error_in_%": {"Al and Ni at 400 eV": -67.8, "Al and Ni_pv at 400 eV": -58.9, "Al_sv_GW and Ni_sv_GW at 900 eV": -72.1}}, {"distance_Å": 1.1, "all_electrons_eV": 30.54, "VASP_eV": {"Al and Ni at 400 eV": 14.28, "Al and Ni_pv at 400 eV": 18.49, "Al_sv_GW and Ni_sv_GW at 900 eV": 18.72}, "error_in_%": {"Al and Ni at 400 eV": -53.2, "Al and Ni_pv at 400 eV": -39.4, "Al_sv_GW and Ni_sv_GW at 900 eV": -38.7}}, {"distance_Å": 1.2, "all_electrons_eV": 18.38, "VASP_eV": {"Al and Ni at 400 eV": 11.56, "Al and Ni_pv at 400 eV": 14.53, "Al_sv_GW and Ni_sv_GW at 900 eV": 16.11}, "error_in_%": {"Al and Ni at 400 eV": -37.1, "Al and Ni_pv at 400 eV": -21.0, "Al_sv_GW and Ni_sv_GW at 900 eV": -12.4}}, {"distance_Å": 1.3, "all_electrons_eV": 10.86, "VASP_eV": {"Al and Ni at 400 eV": 8.412, "Al and Ni_pv at 400 eV": 10.05, "Al_sv_GW and Ni_sv_GW at 900 eV": 10.81}, "error_in_%": {"Al and Ni at 400 eV": -22.5, "Al and Ni_pv at 400 eV": -7.5, "Al_sv_GW and Ni_sv_GW at 900 eV": -0.4}}, {"distance_Å": 1.4, "all_electrons_eV": 6.029, "VASP_eV": {"Al and Ni at 400 eV": 5.353, "Al and Ni_pv at 400 eV": 6.047, "Al_sv_GW and Ni_sv_GW at 900 eV": 6.226}, "error_in_%": {"Al and Ni at 400 eV": -11.2, "Al and Ni_pv at 400 eV": 0.3, "Al_sv_GW and Ni_sv_GW at 900 eV": 3.3}}, {"distance_Å": 1.5, "all_electrons_eV": 2.85, "VASP_eV": {"Al and Ni at 400 eV": 2.759, "Al and Ni_pv at 400 eV": 2.971, "Al_sv_GW and Ni_sv_GW at 900 eV": 2.983}}, {"distance_Å": 1.6, "all_electrons_eV": 0.741, "VASP_eV": {"Al and Ni at 400 eV": 0.791, "Al and Ni_pv at 400 eV": 0.823, "Al_sv_GW and Ni_sv_GW at 900 eV": 0.812}}, {"distance_Å": 1.8, "all_electrons_eV": -1.534, "VASP_eV": {"Al and Ni at 400 eV": -1.489, "Al and Ni_pv at 400 eV": -1.506, "Al_sv_GW and Ni_sv_GW at 900 eV": null}}, {"distance_Å": 2.0, "all_electrons_eV": -2.383, "VASP_eV": {"Al and Ni at 400 eV": -2.362, "Al and Ni_pv at 400 eV": -2.376, "Al_sv_GW and Ni_sv_GW at 900 eV": -2.37}}]}, "notes_on_the_results": {"doubts": ["The free Ni atom was run several times, for different pairs, and ended in determinants within 0.001 eV of each other, which differ in how its open shell is filled. Their highest filled levels run from -5.02 to -4.99 eV, so that level is unsure by 0.6%.", "At 0.9 Å a coupled-cluster amplitude is over 0.25, so one determinant describes the pair poorly, and MP2 and CCSD(T) are less sure there.", "At 1.3, 1.4, 1.5, 1.6, 1.8, 2 Å MP2 is over 1.5 eV and over 10% from CCSD(T), so its second order isn't enough there."]}, "run_times": ["a free atom's levels in PySCF, in r²SCAN and then Hartree–Fock, to choose its frozen core, 2 runs (1 atoms): 2 to 14 s each on 16 vCPUs (AMD EPYC).", "all-electron runs of a free atom in PySCF: a search of its configurations in r²SCAN, and then LDA, PBE0, ωB97M-V, Hartree–Fock, MP2 and CCSD(T), 2 runs (1 atoms): 10 to 123 s each on 16 vCPUs (AMD EPYC).", "all-electron runs of the pair at each distance in PySCF: a search of its configurations in r²SCAN, and then LDA, PBE0, ωB97M-V, Hartree–Fock, MP2 and CCSD(T) (2 atoms): 3,107 s on 16 vCPUs (Intel Xeon).", "a search of the pair's configurations, in all-electron Hartree–Fock in PySCF (2 atoms): 425 s on 16 vCPUs (AMD EPYC).", "all-electron runs of a free atom in PySCF, from each high-spin filling of its s and d orbitals: r²SCAN, LDA, PBE0, ωB97M-V, Hartree–Fock, MP2 and CCSD(T) (1 atoms): 142 s on 16 vCPUs (AMD EPYC).", "all-electron r²SCAN single points without spin in PySCF, of the pair and its atoms (2 atoms): 82 s on 16 vCPUs (AMD EPYC)."]}